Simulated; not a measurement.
{"formula": "NaLa2RhO6", "space_group": "P2_1/c", "property": "effective masses", "method": {"name": "r²SCAN without spin–orbit coupling or phonons, as the bare bands' conductivity masses, averaged over each edge's carriers at 300 K", "program": "The DFT code and BoltzTraP2 26.3.1", "known_error": "Our tests don't cover masses that fail their checks, or that are from a gap under 0.1 eV."}, "notes": ["Carrier masses, by BoltzTraP2 on the DFT code's bands in r²SCAN without spin–orbit coupling, whose gap is 0.05 eV. They are averaged over the carriers in all of a band edge's valleys at 300 K, with one relaxation time. Below, k is in the reciprocal axes of the conventional cell. The figures in these notes are only a guide, and aren't given as values.", "The remaining notes are on the crystal's structure and ground state.", "r²SCAN can choose the wrong magnetic order, or give one to a crystal that really has none."], "caution": "Some of these results are doubtful; see the notes after them.", "structure": {"cell": {"a": 5.572, "b": 5.905, "c": 9.698, "beta": 123.93}, "sites": [["Na", "2a", 0, 0, 0], ["La", "4e", 0.2302, 0.0666, 0.7447], ["Rh", "2d", 0.5, 0, 0.5], ["O", "4e", 0.1573, 0.1758, 0.4504], ["O", "4e", 0.2803, 0.7243, 0.445], ["O", "4e", 0.3661, 0.038, 0.2646]], "relaxed_in": "r²SCAN", "starting_structure": "a calculated one from the Alexandria database"}, "values": {"electron_mass_mₑ": null, "hole_mass_mₑ": null}, "ground_state": {"method": "r²SCAN", "program": "dft", "energy_above_hull_meV_per_atom": 0, "magnetic_order": "ferromagnetic", "kind_of_order_is_decided_in_this_method": false}, "notes_on_the_results": {"notes": ["Electrons, whose edge lies at Γ: 1.47 mₑ along b, 2.67 at 3° from c and 4.14 at 3° from the normal to the bc plane, with a harmonic mean of 2.31. Their density-of-states mass, that of one band with both spins which would hold as many carriers as all their valleys do, is 1.65 mₑ. At the edge's own wavevector, the next band of its spin lies 0.26 eV higher. Among the states within 0.1 eV of the edge, that vertical distance falls to about 0.03 eV. The other spin's edge lies about 2.57 eV higher.", "Holes, whose edge lies at a point near k = (0.36, 0, −0.15): 4.28 mₑ at 4° from the normal to the ab plane, 6.73 along b and 9.69 at 4° from a, with a harmonic mean of 6.18. Their density-of-states mass, that of one band with both spins which would hold as many carriers as all their valleys do, is 6.45 mₑ. At the edge's own wavevector, the next band of its spin lies 0.14 eV lower. Among the states within 0.1 eV of the edge, that vertical distance falls to zero. The other spin's edge lies about 0.36 eV lower.", "With a gap under 0.1 eV the masses are unsure, since a slight error in the levels could close it, or change a light mass greatly.", "The remaining notes are on the crystal's structure and ground state.", "The magnetic order is undecided, since the lowest states are too close to rank with confidence.", "The gap depends on the order: in r²SCAN and on the same k-points, another state, with opposed spins and no net moment, has a gap of 0.31 eV.", "Without a U, the gap in r²SCAN of a compound with moments on an open d shell can be several times too narrow.", "The ground state leaves out spin–orbit coupling, which is strong on Rh, and can change or remove the moments, and with them the order and any gap."]}, "run_times": {"this_property": ["r²SCAN single point with band energies, 6 runs (20 atoms, 360 k-points, spin-polarised): from 22 s (bands at 1 k-point) to 2.3 min (bands at 320 k-points) on 16 vCPUs, summing to 7.5 min.", "BoltzTraP2, band interpolation and Boltzmann transport (20 atoms, 8 bands, 587 irreducible k-points): 11 s on 4 vCPUs (AMD EPYC).", "Together these used 2.0 vCPU-hours."]}}